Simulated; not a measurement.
{"formula": "Mn6SbO12", "space_group": "R-3", "property": "electric field gradients and quadrupole couplings", "method": {"name": "r²SCAN+U (U = 1.7 eV on Mn)", "program": "dft", "known_error": "In our tests on 74 crystals, none a known magnet or with a U, 83 quadrupole couplings lay typically 10% from the measured ones, but small ones can be far off, and in four salts with nearly degenerate d orbitals Fe's Mössbauer splittings were mostly 1.6 to 3 times too large."}, "notes": ["The gradients are for atoms at rest. Vzz is the tensor's principal value of largest size. A coupling is the size of eQVzz/h, for the isotope's tabulated quadrupole moment Q (Stone, IAEA, INDC(NDS)-0833, 2021). A site's number counts its element's sites in the structure's order.", "Spin–orbit coupling is left out, which can move the gradients at and beside Sb. In our tests it moved some heavy elements' by next to nothing, and Bi's in Bi₂Se₃ by over half.", "The gradients are those of the magnetic state, whose order, uneven filling of the orbitals or slight distortion can give a site a gradient or an asymmetry that the structure's symmetry forbids. Where it makes a site's atoms differ, the largest is given. An NQR line leaves out the hyperfine field of that order, which would split it.", "The remaining notes are on the crystal's structure and ground state.", "r²SCAN+U can choose the wrong magnetic order, or give one to a crystal that really has none.", "With a U, an order of the d orbitals can distort a crystal far more than it really does."], "caution": "Some of these results are doubtful; see the notes after them.", "values": {"sites": {"Mn1": {"Vzz_1e21_V_per_m2": 2.53, "asymmetry": 0.75, "isotope": "55Mn", "quadrupole_coupling_size_MHz": 20.2, "highest_NQR_line_MHz": 5.57}, "Mn2": {"Vzz_1e21_V_per_m2": 0.79, "asymmetry": 0.99, "isotope": "55Mn", "quadrupole_coupling_size_MHz": 6.28, "highest_NQR_line_MHz": 1.66}, "Sb": {"Vzz_1e21_V_per_m2": 2.06, "asymmetry": 0.0, "Vzz_axis": "along c", "isotope": "121Sb", "quadrupole_coupling_size_MHz": 27.1, "highest_NQR_line_MHz": 8.13}, "O1": {"Vzz_1e21_V_per_m2": -9.51, "asymmetry": 0.66, "isotope": "17O", "quadrupole_coupling_size_MHz": 5.88, "highest_NQR_line_MHz": 1.65}, "O2": {"Vzz_1e21_V_per_m2": 3.5, "asymmetry": 0.74, "isotope": "17O", "quadrupole_coupling_size_MHz": 2.17, "highest_NQR_line_MHz": 0.599}, "O3": {"Vzz_1e21_V_per_m2": -8.46, "asymmetry": 0.47, "isotope": "17O", "quadrupole_coupling_size_MHz": 5.24, "highest_NQR_line_MHz": 1.51}, "O4": {"Vzz_1e21_V_per_m2": 4.36, "asymmetry": 0.96, "isotope": "17O", "quadrupole_coupling_size_MHz": 2.7, "highest_NQR_line_MHz": 0.719}}}, "structure": {"cell": {"a": 8.813, "c": 17.822}, "sites": [["Mn", "18f", 0.0083, 0.7707, 0.4317], ["Mn", "18f", 0.0576, 0.8006, 0.9109], ["Sb", "6c", 0, 0, 0.272], ["O", "18f", 0.0027, 0.1927, 0.6724], ["O", "18f", 0.0119, 0.2325, 0.4551], ["O", "18f", 0.0451, 0.8428, 0.0724], ["O", "18f", 0.05, 0.8439, 0.7924]], "relaxed_in": "r²SCAN+U (U = 1.7 eV on Mn)", "starting_structure": "a calculated one from the Alexandria database"}, "ground_state": {"method": "r²SCAN+U", "program": "dft", "energy_above_hull_meV_per_atom": 64, "magnetic_order": "ferromagnetic", "kind_of_order_is_decided_in_this_method": false}, "notes_on_the_results": {"notes": ["By Löwdin's projections, Sb's p orbital along the axis of Vzz holds 0.59 electrons, and the two across it 0.60 each on average. These counts move charge from anions to cations, so they compare only between sites with like neighbours, and to about 0.03 electron. In our tests an imbalance of under 0.2 electron followed the gradient poorly.", "At Mn1, Mn2, O1, O2, O3 and O4, a coarser mesh of k-points may change the gradient by up to a quarter, or by 0.04 × 10²¹ V/m² where it is small.", "Where the asymmetry is near 1, Vzz's sign and axis say little.", "The remaining notes are on the crystal's structure and ground state.", "The crystal's relaxation began in space group R-3 with 19 atoms in the primitive cell, and didn't keep that symmetry.", "The magnetic order is undecided, since the lowest states are too close to rank with confidence.", "The electrons with a U may settle in several states, and this is the lowest that a search found in this cell.", "The ground state's Fermi level lies about 0.2 eV below a gap of about 0.4 eV, with 2 holes between them for every 38 atoms.", "The crystal comes out as a metal with its U, which suits insulators: a U favours moments, and an order of charges or orbitals that would open a gap can be missed."]}, "run_times": {"this_property": ["r²SCAN+U single point with electric field gradients, 2 runs (76 atoms, spin-polarised): 4.0 min (81 k-points) and 13 min (196 k-points) on 16 vCPUs (AMD EPYC).", "r²SCAN+U single point (76 atoms, 196 k-points, spin-polarised): 6.4 min on 32 vCPUs (AMD EPYC).", "Together these used 8.1 vCPU-hours."]}}